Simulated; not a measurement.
{"step": "Si–H + NH₃ → Si–NH₂ + H₂", "site": "a dangling bond on Si, backed by three O", "place": "3.6 Å into the amorphous SiO₂ from interface 2, strained Si₀.₇₅Ge₀.₂₅(001) under SiO₂", "stack": "SiO₂ on strained Si₀.₇₅Ge₀.₂₅(001)", "series": ["a molecule that takes the H off one passivated site (at H113, a dangling bond on Si, backed by three O) in a stack of SiO₂ on strained Si₀.₇₅Ge₀.₂₅(001), by the molecule", "the step X–H + NH₃ → X–NH₂ + H₂ (X is the site's own atom), at the dangling bonds in a stack of SiO₂ on strained Si₀.₇₅Ge₀.₂₅(001)", "X–H + NH₃ → X–NH₂ + H₂ (X is the site's own atom), at the dangling bond that H113 leaves in a stack of SiO₂ on Si(001) (model 3), and in stacks of the same bonding, by the channel's share of Ge"], "model": "The clean cell has 208 atoms and is 10.9 × 10.9 Å in the plane. It repeats 18 Å of Si₀.₇₅Ge₀.₂₅ and 12 Å of amorphous SiO₂, with no vacuum. In the plane the Si₀.₇₅Ge₀.₂₅ has r²SCAN's lattice constant of Si (a = 5.444 Å). The alloy is ordered, but its atoms that bond to the film's anions are all Si, and so are those that bear H. Its band edges are those of a 16-atom cell of another order, which in r²SCAN lay within 0.06 eV (about 10% of the gap) of the mean of six random 64-atom ones. The film is one small, fully bonded network of about 2.2 g/cm³, which stands in for the glass. The channel's atoms with one, two and three bonds to O number 2, 5 and 2 at interface 1, and 2, 5 and 0 at interface 2. The cell has the bonds of a model of SiO₂ on Si(001). That is one of 48 networks that were annealed by switching bonds under a model of springs, with six H atoms on chosen sorts of site. The learned potential PET-MAD relaxed the lowest, and r²SCAN chose among eight for a low energy, a clean gap, a small field in the channel and a usual density. The cell was aged until 47 anneals and pushes with PET-MAD proposed nothing that r²SCAN put 0.01 eV lower. r²SCAN then relaxed its atoms and its period. A real interface has many local structures, and this is only one. The disorder of so small a cell leaves a built-in field of about 0.5 V/nm in the film, in HSE06, which shifts its levels with depth. The alloy's order has two planes of pure Si and two of half Ge in turn, which a trend with depth will follow. The three planes beside interface 2 have no Ge.", "method": "Plane-wave PAW DFT in our DFT code, with waves that fade out about a cutoff of 510 eV and end at 561, the one k-point (¼, ¼, ¼) and 0.01 eV of Gaussian smearing. A model of springs sketched routes for this step, with its possible partners and the sides from which they meet. A learned potential followed those, and proposed 4 routes. The meta-GGA r²SCAN took a single point at each one's top, and relaxed the ends of the lowest 3, with all atoms free in a fixed lattice. It ran a climbing-image nudged elastic band of five inner images on 2 of them, and the one with about the lowest top is given, with a preference for the named bonds and for low ends. The screened hybrid HSE06 then relaxed that route's ends and band again. The values in the double range-separated hybrid HISS are single points on HSE06's structures. The values in r²SCAN+rVV10 and the GGA RPBE are single points on r²SCAN's structures. The periodic images of each stage's fitted dipole are removed by this study's own model of layered dielectrics. Every functional's start, top and end were solved with a search for lower electronic states. This is one step at one site of one model, and another mechanism can be lower. The energies have no vibrations, tunnelling or temperature.", "known_errors": "Against 10 measured activation energies of H₂'s reaction with dangling bonds and of the H's loss, with zero-point terms, HSE06 was 0.35 eV off on average (16% of their size). That missed our marks, but beat predicting no change between like cases. The others' mean misses were: HISS 0.36 eV (17%), r²SCAN 0.39 eV (18%). At the Si and Ge of a channel, its barriers counted from H₂ in the gas were on average 0.33 eV too low (21%), and its energies to free an H atom 0.48 eV too high (18%). Some of the measured barriers count from H₂ dissolved in the oxide, which could move that first error by 0.1 eV (6%) either way. Those are all in Si, SiGe, SiC or SiO₂, and no other material's, passivant's or step's energy was checked. In 162 cases drawn at random, a wider search from another seed found a top over 0.1 eV lower in r²SCAN for 11, by up to 1.05 eV (65% of its barrier). In 124 cases, VASP's r²SCAN barrier on the same structures differed by 0.01 eV on average (0.9%).", "notes": ["In HSE06 the program warned that an end may lie above its minimum, which would make the barrier from it too low.", "In r²SCAN another route's start, with the reactants placed otherwise, lies 0.13 eV under this one's, so the barrier from there is that much higher.", "In r²SCAN another route's end, with the products placed otherwise, lies 0.12 eV under this one's, so the barrier from there is that much higher."], "conventions": "The reaction energy is the end's less the start's. Each is this route's own local minimum, with the reactants or the products side by side, and their lowest form can lie well under it. Atoms keep their numbers in the clean stack, but for added ones and the site's own H, which follow those, and z runs across the layers. Each near atom is given in one periodic image, so a bond may cross the cell's edge. An IAO charge is an atom's charge in our DFT code's intrinsic atomic orbitals.", "bonds_in_HSE06": {"broken": ["Si112–H209", "N210–H213"], "formed": ["Si112–N210", "H209–H213"]}, "barrier_eV": {"HSE06": 1.4, "HISS": 1.57, "r²SCAN": 1.39, "r²SCAN+rVV10": 1.38, "RPBE": 1.2}, "reverse_barrier_eV": {"HSE06": 1.64, "HISS": 1.83, "r²SCAN": 1.69, "r²SCAN+rVV10": 1.69, "RPBE": 1.51}, "reaction_energy_eV": {"HSE06": -0.24, "HISS": -0.26, "r²SCAN": -0.29, "r²SCAN+rVV10": -0.31, "RPBE": -0.31}, "eV over the neutral passivated site alone and NH₃ in the gas": {"start": {"HSE06": 0.21, "HISS": 0.15, "r²SCAN": -0.01, "r²SCAN+rVV10": -0.23, "RPBE": 0.67}, "top": {"HSE06": 1.62, "HISS": 1.73, "r²SCAN": 1.39, "r²SCAN+rVV10": 1.15, "RPBE": 1.87}, "end": {"HSE06": -0.02, "HISS": -0.11, "r²SCAN": -0.3, "r²SCAN+rVV10": -0.54, "RPBE": 0.36}}, "agreement_of_the_functionals": {"spread_of_the_barrier": "0.37 eV, or 26% of HSE06's barrier", "all_give_the_reaction_energy_one_sign": true}, "paths": {"HSE06": {"distance_along_it_angstrom": [0.0, 1.53, 3.92, 5.52, 7.66, 9.43, 10.73], "uncorrected_energy_eV": [0.0, 0.04, 0.23, 1.4, -0.23, -0.22, -0.24], "lengths_angstrom": {"Si112–H209": [1.46, 1.48, 1.5, 1.78, 3.01, 2.96, 2.76], "Si112–N210": [2.76, 2.16, 2.04, 1.83, 1.69, 1.68, 1.68], "H209–H213": [2.71, 2.41, 2.21, 1.07, 0.74, 0.74, 0.74], "N210–H213": [1.01, 1.01, 1.01, 1.26, 2.56, 2.98, 2.79]}}, "r²SCAN": {"distance_along_it_angstrom": [0.0, 1.88, 4.01, 5.77, 7.88, 9.28, 10.7], "uncorrected_energy_eV": [0.0, 0.08, 0.26, 1.39, -0.28, -0.25, -0.3], "lengths_angstrom": {"Si112–H209": [1.46, 1.48, 1.5, 1.78, 3.02, 2.9, 2.77], "Si112–N210": [2.89, 2.17, 2.05, 1.84, 1.69, 1.68, 1.68], "H209–H213": [2.93, 2.39, 2.22, 1.09, 0.74, 0.74, 0.74], "N210–H213": [1.01, 1.01, 1.01, 1.26, 2.54, 3.05, 2.79]}}}, "hydrogen's_vibrations_in_r²SCAN": {"moving_atoms_with_all_others_held": ["H209", "H213"], "harmonic_modes_per_cm": {"start": [790, 829, 908, 1276, 2295, 3476], "top": ["1317i", 825, 962, 1441, 1661, 1830], "end": [304, 344, 384, 473, 603, 4461]}, "zero_point_energy_to_add_eV": {"barrier": {"H": -0.177, "D": -0.125}, "reverse_barrier": {"H": 0.009, "D": 0.007}, "reaction_energy": {"H": -0.186, "D": -0.132}}}, "rates": {"about": "Estimates as (kT/h) exp(−barrier/kT), with any zero-point term above, and with no entropy or tunnelling. They are for atoms that already lie as at that end, so the supply of a reactant isn't in them. A barrier under 0.15 eV has none, nor has a path with no top between its ends, or an end that is held or that lies over a dip. The isotope ratio is from the harmonic partition functions of the modes above. An error of 0.1 eV is a factor of 18 at 125 °C, and of 6 at 400 °C.", "forward at 125 °C": {"log10_per_second": {"HSE06": -2.6, "HISS": -4.7, "r²SCAN": -2.4, "r²SCAN+rVV10": -2.3, "RPBE": 0.0}, "spread_in_decades": 4.7, "rate_over_that_with_D_for_every_moving_H": 4.9}, "forward at 400 °C": {"log10_per_second": {"HSE06": 4.0, "HISS": 2.7, "r²SCAN": 4.1, "r²SCAN+rVV10": 4.1, "RPBE": 5.5}, "spread_in_decades": 2.8, "rate_over_that_with_D_for_every_moving_H": 2.7}, "reverse at 125 °C": {"log10_per_second": {"HSE06": -8.0, "HISS": -10.4, "r²SCAN": -8.6, "r²SCAN+rVV10": -8.6, "RPBE": -6.3}, "spread_in_decades": 4.1, "rate_over_that_with_D_for_every_moving_H": 1.8}, "reverse at 400 °C": {"log10_per_second": {"HSE06": 0.8, "HISS": -0.6, "r²SCAN": 0.4, "r²SCAN+rVV10": 0.4, "RPBE": 1.8}, "spread_in_decades": 2.4, "rate_over_that_with_D_for_every_moving_H": 1.9}}, "electrons_in_HSE06": {"gap of Si₀.₇₅Ge₀.₂₅, eV": 0.91, "start": {"iao_charges": {"H209": -0.17, "N210": -0.85, "H211": 0.29, "H212": 0.3, "H213": 0.3, "Si112": 1.57}, "localised orbitals over the valence edge of Si₀.₇₅Ge₀.₂₅": [{"eV": -2.46, "spin": "both", "filling": 1.0, "largest_shares": {"N210": 0.48}}]}, "top": {"iao_charges": {"H209": -0.28, "N210": -0.87, "H211": 0.34, "H212": 0.34, "H213": 0.25, "Si112": 1.69}, "localised orbitals over the valence edge of Si₀.₇₅Ge₀.₂₅": [{"eV": -2.03, "spin": "both", "filling": 1.0, "largest_shares": {"H209": 0.27, "N210": 0.12, "H213": 0.06, "O199": 0.05}}]}, "end": {"iao_charges": {"H209": 0.01, "N210": -1.0, "H211": 0.32, "H212": 0.34, "H213": -0.01, "Si112": 1.77}, "localised orbitals over the valence edge of Si₀.₇₅Ge₀.₂₅": [{"eV": -2.46, "spin": "both", "filling": 1.0, "largest_shares": {"N210": 0.57}}]}}, "ends_in_HSE06": {"start": [{"atom": "H209", "bonds_angstrom": {"Si112": 1.459}}, {"atom": "N210", "bonds_angstrom": {"H213": 1.009, "H212": 1.011, "H211": 1.012}, "bond_angles_degrees": [104.8, 105.3, 105.5]}, {"atom": "H211", "bonds_angstrom": {"N210": 1.012}}, {"atom": "H212", "bonds_angstrom": {"N210": 1.011}}, {"atom": "H213", "bonds_angstrom": {"N210": 1.009}}, {"atom": "Si112", "bonds_angstrom": {"H209": 1.459, "O195": 1.626, "O199": 1.626, "O151": 1.664}, "bond_angles_degrees": [100.4, 103.0, 109.4, 112.4, 112.7, 117.3]}], "end": [{"atom": "H209", "bonds_angstrom": {"H213": 0.739}}, {"atom": "N210", "bonds_angstrom": {"H211": 1.004, "H212": 1.006, "Si112": 1.682}, "bond_angles_degrees": [112.6, 121.1, 124.1]}, {"atom": "H211", "bonds_angstrom": {"N210": 1.004}}, {"atom": "H212", "bonds_angstrom": {"N210": 1.006}}, {"atom": "H213", "bonds_angstrom": {"H209": 0.739}}, {"atom": "Si112", "bonds_angstrom": {"O195": 1.617, "O199": 1.631, "O151": 1.646, "N210": 1.682}, "bond_angles_degrees": [106.3, 106.8, 108.2, 109.5, 111.9, 113.7]}]}, "near_atoms_in_HSE06_angstrom": {"start": {"H213": [-1.81, 1.08, -1.79], "H209": [-0.05, -0.58, -0.58], "N210": [-2.03, 0.11, -1.94], "Si112": [-0.92, -1.65, -0.14], "H212": [-1.43, -0.18, -2.71], "H211": [-2.97, 0.12, -2.32], "O178": [0.04, 2.46, 0.83], "O199": [-2.01, -1.15, 0.97], "O151": [0.13, -2.73, 0.57], "O202": [2.27, 1.24, 1.26], "O195": [-1.58, -2.6, -1.29], "O143": [2.34, -2.26, -0.74], "Si133": [1.49, 2.63, 1.52], "O162": [-2.35, 2.58, -0.31], "Si142": [-1.05, 3.42, 0.13], "O161": [2.03, -0.89, 2.83], "Si129": [-2.91, -0.34, 2.02], "Si120": [3.07, 0.04, 2.0], "Si130": [1.44, -3.43, -0.06], "O154": [-2.04, 0.13, 3.3], "H111": [-0.69, 2.2, 3.28], "H115": [-1.09, 3.23, -2.72], "O148": [-0.35, 4.05, -1.18], "Si136": [-3.83, 2.06, 0.17], "O187": [1.33, 2.94, 3.1], "O114": [-1.51, 2.74, -3.43], "Si1": [-1.24, 1.23, 4.21], "O205": [0.29, -2.73, 3.7], "Si121": [-2.4, -3.09, -2.56], "Si4": [1.4, -1.61, 4.16], "O145": [-2.3, -2.02, -3.77], "O150": [-4.67, 1.29, -0.97], "Si141": [5.0, 1.0, -1.99], "Si134": [-3.04, -1.69, -5.15], "O192": [-2.38, -0.34, -5.76], "O149": [-5.21, 0.7, -3.42], "O179": [-4.61, -1.41, -4.88]}, "top, those over 0.1 Å from the start": {"H213": [0.0, 0.0, 0.0], "H209": [-0.04, -0.46, 0.97], "N210": [-0.33, -0.29, -1.18], "Si112": [-0.96, -1.58, -0.05], "H212": [0.46, -0.57, -1.76], "H211": [-0.99, 0.24, -1.75], "O199": [-2.26, -1.11, 0.83], "O151": [0.12, -2.72, 0.46], "O195": [-1.73, -2.53, -1.19], "Si129": [-3.01, -0.31, 2.0], "H115": [-1.12, 3.08, -2.68], "O114": [-1.48, 2.57, -3.41]}, "end, those over 0.1 Å from the start": {"H213": [-0.11, 0.31, 1.64], "H209": [0.19, -0.32, 1.9], "N210": [-0.42, -0.42, -1.03], "Si112": [-1.05, -1.7, -0.15], "H212": [-0.76, -0.2, -1.95], "H211": [0.13, 0.33, -0.63], "O199": [-2.08, -1.24, 1.03], "O151": [0.13, -2.65, 0.49], "O195": [-1.86, -2.63, -1.2], "O161": [2.16, -0.92, 2.87], "O154": [-2.15, 0.12, 3.34], "H115": [-1.13, 3.08, -2.7], "O114": [-1.52, 2.6, -3.44]}}, "other_routes_in_r²SCAN": ["Its top lies 0.08 eV over the given one's."], "run_times": ["r²SCAN relaxation in our DFT code (208 atoms): 37 s on 16 vCPUs (AMD EPYC).", "r²SCAN single point with a search for lower states in our DFT code, 4 runs (208 to 212 atoms): 97 to 185 s each on 16 vCPUs (AMD EPYC, Intel Xeon).", "sketches of the reaction's routes from a model of springs: 4 s on 2 vCPUs (AMD EPYC).", "searches for saddles and their ends with a learned potential, and not DFT (212 atoms): 142 s on one shared H100.", "r²SCAN single point in our DFT code, 4 runs (212 atoms): 26 to 106 s each on 16 vCPUs (AMD EPYC, Intel Xeon).", "r²SCAN relaxation of a reaction's end in our DFT code, 6 runs (212 atoms): 112 to 240 s each on 16 vCPUs (AMD EPYC, AMD EPYC 9755, Intel Xeon).", "r²SCAN elastic band in our DFT code, 2 runs (212 atoms): 1,451 to 1,728 s each on 16 vCPUs (Intel Xeon).", "HSE06 relaxation in our DFT code (208 atoms): 221 s on 16 vCPUs (AMD EPYC).", "HSE06 single point with a search for lower states in our DFT code (208 atoms): 34 s on one H100.", "HSE06 relaxation of a reaction's end in our DFT code, 2 runs (212 atoms): 215 to 321 s each on 16 vCPUs (AMD EPYC).", "HSE06 elastic band in our DFT code (212 atoms): 5,487 s on 32 vCPUs (Intel Xeon).", "HSE06 single point with a search for lower states in our DFT code, 3 runs (212 atoms): 376 to 788 s each on 32 vCPUs (AMD EPYC, Intel Xeon).", "HISS single point with a search for lower states in our DFT code, 3 runs (212 atoms): 600 to 857 s each on 32 vCPUs (AMD EPYC, Intel Xeon).", "HISS single point with a search for lower states in our DFT code (208 atoms): 58 s on one H200.", "RPBE single point with a search for lower states in our DFT code, 4 runs (208 to 212 atoms): 51 to 226 s each on 16 vCPUs (AMD EPYC, Intel Xeon).", "r²SCAN+rVV10 single point with a search for lower states in our DFT code, 4 runs (208 to 212 atoms): 75 to 478 s each on 16 vCPUs (AMD EPYC, Intel Xeon).", "r²SCAN displacements of hydrogen in our DFT code, 3 runs (212 atoms): 229 to 564 s each on 16 vCPUs (AMD EPYC, Intel Xeon)."]}